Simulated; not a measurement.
{"formula": "Hf3CS3", "space_group": "P2_1/m", "property": "plasma frequency and Fermi velocity", "method": {"name": "r²SCAN", "program": "The DFT code and BoltzTraP2 26.3.1", "known_error": "In our tests on 28 metals, its plasma frequencies missed the measured ones by 13% in the median and were mostly too high, most of all in the magnets Fe and FeSn, at 1.7 and 2.6 times the measured."}, "caution": "Some of these results are doubtful; see the notes after them.", "values": {"plasma_frequency_eV": null, "rms_fermi_velocity_1e5_m_per_s": null, "resistivity_times_mean_free_path_1e-16_ohm_m2": null}, "structure": {"cell": {"a": 7.16, "b": 3.479, "c": 9.934, "beta": 91.17}, "sites": [["Hf", "2e", 0.0991, 0.25, 0.3886], ["Hf", "2e", 0.1245, 0.25, 0.8534], ["Hf", "2e", 0.6676, 0.25, 0.3754], ["C", "2e", 0.1234, 0.25, 0.6253], ["S", "2e", 0.132, 0.25, 0.1265], ["S", "2e", 0.6217, 0.25, 0.6294], ["S", "2e", 0.6257, 0.25, 0.1256]], "relaxed_in": "r²SCAN", "starting_structure": "a calculated one from the Alexandria database"}, "ground_state": {"method": "r²SCAN", "program": "dft", "energy_above_hull_meV_per_atom": 12, "magnetic_order": "none"}, "notes_on_the_results": {"notes": ["BoltzTraP2 interpolated the bands from 1722 irreducible k-points. The sums over the Fermi surface are at 300 K, without spin–orbit coupling. The plasma frequency is Drude's, unscreened. All electrons are taken to have one mean free path λ, which isn't calculated. Correlations that make electrons heavier are left out. The figures below failed a check, so they are only a guide, and aren't given as values.", "The plasma frequency is 3.61 eV along b, 1.30 at 3° from the normal to the ab plane and 1.05 at 3° from a, with a root mean square of 2.29. The root-mean-square velocity is 4.33 × 10⁵ m/s.", "The resistivity times λ is 19.7 × 10⁻¹⁶ Ω m² along b, 101 at 3° from the normal to the ab plane and 184 at 3° from a, with a harmonic mean of 45.3.", "These figures aren't settled: between the two densest k-meshes that were used, the lowest, the middle and the highest plasma frequency differ by 0.08, 0.07 and 0.47 eV, and their root mean square by 12%.", "A check of the slopes at some points suggests that the interpolation makes the plasma frequency about 6% too low."]}, "run_times": {"this_property": ["r²SCAN single point with band energies, 8 runs (14 atoms, 192 k-points): from 21 s (bands at 88 k-points) to 2.1 min (bands at 861 k-points) on 16 vCPUs, summing to 9.4 min.", "BoltzTraP2, band interpolation and Boltzmann transport, 4 runs (14 atoms): from 2 s (3 bands, 88 irreducible k-points) to 11 s (4 bands, 1,722 irreducible k-points) on 4 vCPUs (Intel Xeon), summing to 21 s.", "Together these used 2.5 vCPU-hours."]}}